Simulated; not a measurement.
{"formula": "LaAlO3", "space_group": "R-3c", "property": "phonon-limited carrier mobility", "of": {"carriers": "electrons"}, "method": {"name": "An attempt at the iterated Boltzmann equation with all phonons and electron–phonon matrix elements in PBEsol at the structure given, dipoles and quadrupoles included, on bands that our own script fitted to HSE06's, without spin–orbit coupling", "program": "ABINIT 10.8.3, and our DFT code for HSE06's bands", "known_error": "In our tests it found imaginary phonons in several crystals that exist at 300 K, among them halides of silver and thallium, and cubic perovskites."}, "notes": ["The remaining notes are on the crystal's structure and ground state.", "The gap in r²SCAN is typically 20 to 30% too narrow, by our tests."], "caution": "Some of these results are doubtful; see the notes after them.", "structure": {"cell": {"a": 5.368, "c": 13.11}, "sites": [["La", "6a", 0, 0, 0.25], ["Al", "6b", 0, 0, 0], ["O", "18e", 0.4704, 0, 0.25]], "relaxed_in": "r²SCAN", "starting_structure": "a measured one from the Crystallography Open Database"}, "values": {"drift_mobility_300K_cm2_per_V_s": null}, "measured": ["The measured static permittivity is 24, at room temperature, from the impedance's dependence on length, on a single crystal (Cohn et al., arXiv:cond-mat/0411085, 2004).", "A static permittivity can change greatly with temperature where a phonon is soft."], "ground_state": {"method": "r²SCAN", "program": "our DFT code", "energy_above_hull_meV_per_atom": 0, "magnetic_order": "none"}, "notes_on_the_results": {"notes": ["No value is given, since the crystal has imaginary phonons in PBEsol at this structure, which wasn't relaxed in PBEsol. The crystal may distort, or be held by its atoms' own motion, or PBEsol may be wrong at this structure.", "The run's numbers follow all the same, and may be far off. Its mobility at 300 K came out at 23 cm²/(V s) as a mean over directions, with 22 in the basal plane and 26 along c. The imaginary phonons, which reach about 7.1i meV, are left out of the scattering. Real phonons near zero energy scatter too strongly, since nothing here stiffens them as the atoms' own motion would at 300 K.", "The electrons lie in one valley at Γ. The band nearest the gap holds 57% of the electrons, and the next bands hold the rest.", "Averaged over the electrons at 300 K, their conductivity mass is 0.59 mₑ as a mean over directions and their density-of-states mass 0.92 mₑ. The mobility and that conductivity mass imply that they lose their momentum every 7.8 fs.", "With PBEsol's gap widened by 1.53 eV to HSE06's, the electronic permittivity is 4.2 as a mean over directions. The highest phonon has 93 meV.", "With a third as many wavevectors for the carriers, the mobility is 45% higher, so the value isn't converged."]}, "run_times": {"this_property": ["ABINIT, PBEsol search for band valleys with its ground state (10 atoms): 10 min on 32 vCPUs (AMD EPYC).", "ABINIT, PBEsol DFPT electron–phonon coupling with its ground state and iterative Boltzmann mobilities, completed despite an imaginary phonon (10 atoms, 3×3×3 q-mesh, k-meshes up to 48×48×48 near the band edge): 82 min on 60 vCPUs (AMD EPYC)."]}}